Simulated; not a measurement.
{"formula": "Sb2AsSe", "space_group": "Cm", "property": "electric field gradients and quadrupole couplings", "method": {"name": "r²SCAN+rVV10", "program": "dft", "known_error": "In our tests on 74 crystals, 83 quadrupole couplings of various elements lay typically 10% from the measured ones, and within 25% four times in five, though small ones can be far off."}, "notes": ["The gradients are for atoms at rest. Vzz is the tensor's principal value of largest size. A coupling is the size of eQVzz/h, for the isotope's tabulated quadrupole moment Q (Stone, IAEA, INDC(NDS)-0833, 2021). A site's number counts its element's sites in the structure's order.", "Spin–orbit coupling is left out, which can move the gradients at and beside Sb. In our tests it moved some heavy elements' by next to nothing, and Bi's in Bi₂Se₃ by over half."], "structure": {"cell": {"a": 11.956, "b": 3.894, "c": 4.493, "beta": 94.84}, "sites": [["Sb", "2a", 0, 0, 0], ["Sb", "2a", 0.2555, 0, 0.3739], ["As", "2a", 0.4813, 0, 0.4033], ["Se", "2a", 0.7648, 0, 0.8702]], "relaxed_in": "r²SCAN+rVV10", "starting_structure": "a calculated one from the Alexandria database"}, "values": {"sites": {"Sb1": {"Vzz_1e21_V_per_m2": 16.5, "asymmetry": 0.65, "isotope": "121Sb", "quadrupole_coupling_size_MHz": 217, "highest_NQR_line_MHz": 60.8}, "Sb2": {"Vzz_1e21_V_per_m2": -22.2, "asymmetry": 0.34, "isotope": "121Sb", "quadrupole_coupling_size_MHz": 292, "highest_NQR_line_MHz": 85.6}, "As": {"Vzz_1e21_V_per_m2": -4.84, "asymmetry": 0.54, "Vzz_axis": "at 64° to its shortest bond (to Sb)", "isotope": "75As", "quadrupole_coupling_size_MHz": 36.4, "highest_NQR_line_MHz": 19.1}, "Se": {"Vzz_1e21_V_per_m2": 9.68, "asymmetry": 0.16}}}, "ground_state": {"method": "r²SCAN+rVV10", "program": "dft", "energy_above_hull_meV_per_atom": 118, "magnetic_order": "none"}, "notes_on_the_results": {"notes": ["By Löwdin's projections, As's p orbital along the axis of Vzz holds 1.23 electrons, and the two across it 1.11 each on average. These counts move charge from anions to cations, so they compare only between sites with like neighbours, and to about 0.03 electron. In our tests an imbalance of under 0.2 electron followed the gradient poorly.", "At Sb1, Sb2 and Se, a coarser mesh of k-points may change the gradient by up to a quarter, or by 0.04 × 10²¹ V/m² where it is small."]}, "run_times": {"this_property": ["r²SCAN+rVV10 single point with electric field gradients, 2 runs (4 atoms): 39 s (3,822 k-points) and 75 s (10,584 k-points) on 16 vCPUs (AMD EPYC).", "r²SCAN+rVV10 single point (4 atoms, 2,112 k-points): 31 s on 16 vCPUs (AMD EPYC).", "Together these used 39 vCPU-minutes."]}}